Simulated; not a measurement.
{"formula": "Ti2Ir2BiAs", "space_group": "Pm", "property": "point defect", "of": {"defect": "Ti vacancy", "site": ["Ti", "1b", 0.6128, 0.5, 0.8787]}, "method": {"name": "HSE06 supercell at one k-point, with the atoms held where r²SCAN left them after a search in PBEsol, and corrected for its size", "program": "VASP 6.6.1, with our DFT code for the band gap and the permittivities, and pydefect 0.10.1 for the correction"}, "notes": ["The remaining notes are on the crystal's structure and ground state.", "With spin–orbit coupling a gap in r²SCAN is usually too narrow, so it needn't be nearer the real one than the gap without."], "caution": "Some of these results are doubtful; see the notes after them.", "values": {"host_band_gap_eV": 1.24, "stable_charges": [2, 1, 0, -1, -2, -3, -4], "transition_levels": [{"charges": "+2/+1", "above_valence_band_eV": 0.25, "below_conduction_band_eV": 0.99}, {"charges": "+1/0", "above_valence_band_eV": 0.3, "below_conduction_band_eV": 0.95}, {"charges": "0/-1", "above_valence_band_eV": 0.31, "below_conduction_band_eV": 0.94}, {"charges": "-1/-2", "above_valence_band_eV": 0.34, "below_conduction_band_eV": 0.9}, {"charges": "-2/-3", "above_valence_band_eV": 0.35, "below_conduction_band_eV": 0.9}, {"charges": "-3/-4", "above_valence_band_eV": 0.48, "below_conduction_band_eV": 0.76}]}, "structure": {"cell": {"a": 10.539, "b": 4.289, "c": 10.606, "beta": 109.55}, "sites": [["Ti", "1a", 0, 0, 0], ["Ti", "1a", 0.2403, 0, 0.7553], ["Ti", "1a", 0.489, 0, 0.5099], ["Ti", "1a", 0.748, 0, 0.2739], ["Ti", "1b", 0.1194, 0.5, 0.3985], ["Ti", "1b", 0.3729, 0.5, 0.1353], ["Ti", "1b", 0.6128, 0.5, 0.8787], ["Ti", "1b", 0.8736, 0.5, 0.635], ["Ir", "1a", 0.0018, 0, 0.7563], ["Ir", "1a", 0.238, 0, 0.5174], ["Ir", "1a", 0.5071, 0, 0.2729], ["Ir", "1a", 0.7437, 0, 0.0078], ["Ir", "1b", 0.1239, 0.5, 0.1172], ["Ir", "1b", 0.3595, 0.5, 0.8732], ["Ir", "1b", 0.604, 0.5, 0.6242], ["Ir", "1b", 0.8728, 0.5, 0.4009], ["Bi", "1a", 0.2441, 0, 0.2622], ["Bi", "1a", 0.4926, 0, 0.0118], ["Bi", "1a", 0.7433, 0, 0.7555], ["Bi", "1b", 0.8746, 0.5, 0.1407], ["As", "1a", 0.9938, 0, 0.5134], ["As", "1b", 0.1202, 0.5, 0.8783], ["As", "1b", 0.3651, 0.5, 0.6342], ["As", "1b", 0.6203, 0.5, 0.39]], "relaxed_in": "r²SCAN", "starting_structure": "a calculated one from the Open Quantum Materials Database"}, "ground_state": {"method": "r²SCAN", "program": "our DFT code", "energy_above_hull_meV_per_atom": 69, "magnetic_order": "none"}, "notes_on_the_results": {"notes": ["Charges from +2 to −4 were calculated, in a supercell of 72 atoms whose images lie 10.5 Å apart. There, at one mean-value k-point, away from Γ, VASP relaxed 20 defect structures with PBEsol, and then, with r²SCAN, the best at each charge that the defect held. A relaxation stops, often at its first step in the second functional, once it is predicted to gain under 4 meV more in the first or 8 meV in the second, and that gain is counted. One that runs out of steps may have up to 50 meV left. The size correction (after Kumagai and Oba) uses a static permittivity of 27. Of three sites it is on the one that is lowest at a charge of 0, by 0.08 and 0.64 eV in PBEsol. Its other charges were started only there, and on another site its levels may differ. Of the eight sites that Ti has, only three were calculated.", "VASP then ran HSE06 on seven of the defect's structures and on the perfect cell, with the atoms held. Those are the states that were stable in r²SCAN or might become so, and the hybrid hasn't tested any other charge. The valence-band top is the perfect cell's highest level, moved by r²SCAN's step from its k-point to the true top, and the gap of 1.2 eV is HSE06's by our DFT code. These values leave out spin–orbit coupling, which narrows the ground state's gap by 0.12 eV.", "As the Fermi level rises through the gap, the defect's charge goes from +2 to +1, then 0, then −1, then −2, then −3, then −4. (+2/+1) lies 0.25 eV above the valence-band top and 0.99 eV below the conduction-band bottom. (+1/0) lies 0.30 eV above the valence-band top and 0.95 eV below the conduction-band bottom. (0/−1) lies 0.31 eV above the valence-band top and 0.94 eV below the conduction-band bottom. (−1/−2) lies 0.34 eV above the valence-band top and 0.90 eV below the conduction-band bottom. (−2/−3) lies 0.35 eV above the valence-band top and 0.90 eV below the conduction-band bottom. (−3/−4) lies 0.48 eV above the valence-band top and 0.76 eV below the conduction-band bottom.", "Counting from the valence-band top, the study from r²SCAN's energies, in the same gap, has (+2/+1) at 0.24 eV; (+1/0) at 0.28 eV; (0/−1) at 0.30 eV; (−1/−2) at 0.37 eV; (−2/−3) at 0.43 eV; (−3/−4) at 0.57 eV. Not all of that study's levels are settled.", "At a charge of 0, its 4 nearest Ir (at first 2.66 Å away) move about 0.1 Å outwards, its nearest As (at first 3.00 Å away) moves about 0.05 Å outwards, and its 5 nearest Bi (at first 3.07 to 3.19 Å away) move by up to 0.2 Å inwards. At a charge of −1, with one unpaired electron and 65% of the atoms' spin on one Ir and six Ti, its 4 nearest Ir (at first 2.66 Å away) move about 0.15 Å outwards, its nearest As (at first 3.00 Å away) moves by under 0.05 Å on average, and its 5 nearest Bi (at first 3.07 to 3.19 Å away) move by up to 0.2 Å inwards. At a charge of +1, with one unpaired electron, its 4 nearest Ir (at first 2.66 Å away) move by under 0.05 Å on average, its nearest As (at first 3.00 Å away) moves about 0.1 Å outwards, and its 5 nearest Bi (at first 3.07 to 3.19 Å away) move about 0.05 Å inwards. At a charge of −2, its 4 nearest Ir (at first 2.66 Å away) move about 0.2 Å outwards, its nearest As (at first 3.00 Å away) moves by under 0.05 Å on average, and its 5 nearest Bi (at first 3.07 to 3.19 Å away) move about 0.15 Å inwards. At a charge of +2, its 4 nearest Ir (at first 2.66 Å away) move by under 0.05 Å on average, its nearest As (at first 3.00 Å away) moves about 0.1 Å outwards, and its 5 nearest Bi (at first 3.07 to 3.19 Å away) move by under 0.05 Å on average.", "This method has missed carriers that trap themselves on low-spin Co in its oxides, so it may miss one on Ir here, and a level near a band edge may in truth be deeper. That near the valence-band top, and at so high a charge, (+2/+1) may not lie in the gap at all, given the error of the correction for the cell's size.", "In r²SCAN another spin lay about as low at a charge of 0, −1 and −2. The hybrid wasn't run with that spin, so such a charge may be more stable than it seems here.", "The charges +1, 0, −1, −2 and −3 are stable by 0.07 eV at most, which is within this method's error, so they may not all be stable.", "The remaining notes are on the crystal's structure and ground state.", "The ground state's band edges weren't searched for again with spin–orbit coupling, so its gap with that may be too wide.", "Spin–orbit coupling narrows the gap in r²SCAN little, if at all. In our tests on such compounds of Pb, Bi or Po, that gap was typically 20 to 30% narrower than HSE06's, which may itself be too wide."], "on_the_method": {"known_error": "This sort of defect wasn't checked systematically, but donors' levels deeper than 0.1 eV were 0.3 eV from measured ones on average, and anion vacancies' 0.5 eV."}}, "run_times": {"this_property": ["Our DFT code, r²SCAN single point (24 atoms, 24 k-points): 58 s on 4 vCPUs (Intel Xeon).", "Our DFT code, HSE06 single point with band energies (24 atoms, 48 k-points, bands at 1 k-point): 7.2 min on 32 vCPUs (Intel Xeon).", "Our DFT code, r²SCAN single point with band energies (24 atoms, 48 k-points, bands at 4 k-points): 12 s on 16 vCPUs (AMD EPYC).", "Our DFT code, r²SCAN DFPT Γ-point phonons, permittivity and Born charges with their ground state (24 atoms, 63 k-points, 250-point k-mesh for the density and further k-points of its own for the field's response): 12 min on 16 vCPUs (AMD EPYC).", "pydefect, finite-size charge corrections, 29 runs: 2 to 3 s each on 4 vCPUs, summing to 74 s.", "Its runs, timed or not, include those on the perfect crystal, and the semilocal search for the defect's structures."]}}